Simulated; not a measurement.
{"series": "Adatoms on Ru(0001) with a quarter monolayer of N", "what_changes": "the adatom", "about": "These values are gathered from the members' own records, and the series may have further members that aren't given here. A pair of members is compared in the methods that have both. The methods disagree on it if two put it in opposite orders, each by more than any stated margin, and it's otherwise too close to tell if one is within that margin. Signs are counted likewise. A percentage is null where the mean size is within the margin. Agreement between methods doesn't show that they're right.", "quantities": [{"quantity": "barrier for hopping, in the easiest direction, in eV", "methods_and_checks": ["Plane-wave PAW in the DFT code. Sites and paths were searched on a learned potential that was corrected to each member's first method, and were converged in every semilocal one, while any hybrid's values are single points. A barrier for hopping is the highest saddle on the lowest route that was found from the adatom's lowest site to a copy of it, less that site's energy. On flat faces, mostly of metals, r²SCAN+rVV10's barriers have a median error of 26% against 87 measurements, which misses our mark of 20%. No strained, capped, alloyed or partly covered metal was among them."], "members": [{"member": "Co", "note": "Its own record lists a doubt.", "PBEsol": 0.514, "r²SCAN+rVV10": 0.376, "RPBE": 0.392}, {"member": "Cu", "note": "Its own record lists a doubt.", "PBEsol": 0.16, "r²SCAN+rVV10": 0.16, "RPBE": 0.22}, {"member": "Mo", "note": "Its own record lists a doubt.", "r²SCAN+rVV10": 0.62, "RPBE": 0.713}, {"member": "Ru", "note": "Its own record lists a doubt.", "PBEsol": 0.275, "r²SCAN+rVV10": 0.256, "RPBE": 0.26}, {"member": "W", "note": "Its own record lists a doubt.", "PBEsol": 0.796, "r²SCAN+rVV10": 0.81, "RPBE": 0.735}], "agreement": {"margin": 0.02, "all methods": {"on_each_member's_sign": {"agree": 5, "disagree": 0}, "on_each_pair's_order": {"agree": 10, "disagree": 0}}, "RPBE against r²SCAN+rVV10": {"on_each_member's_sign": {"agree": 5, "disagree": 0}, "on_each_pair's_order": {"agree": 10, "disagree": 0}, "mean_difference": 0.0196, "mean_absolute_difference_as_percent_of_the_mean_size": 11.2, "mean_absolute_difference_in_changes_between_members_as_percent_of_their_mean_size": 23.6}, "PBEsol against r²SCAN+rVV10": {"on_each_member's_sign": {"agree": 4, "disagree": 0}, "on_each_pair's_order": {"agree": 6, "disagree": 0}, "mean_difference": 0.0358, "mean_absolute_difference_as_percent_of_the_mean_size": 10.7, "mean_absolute_difference_in_changes_between_members_as_percent_of_their_mean_size": 22.9}}}, {"quantity": "adsorption energy, in eV", "methods_and_checks": ["Plane-wave PAW in the DFT code. Sites and paths were searched on a learned potential that was corrected to each member's first method, and were converged in every semilocal one, while any hybrid's values are single points. An adsorption energy is from the clean slab and the free atom, and is negative where the atom binds. Against 26 measured adsorption energies of metal atoms, nearly all on metals, r²SCAN+rVV10's median error is 26% (0.53 eV; always guessing the measured median gives 15%), and it binds too strongly in 21. That misses our mark of 10%."], "members": [{"member": "Co", "note": "Its own record lists a doubt.", "PBEsol": -4.496, "r²SCAN+rVV10": -3.727, "RPBE": -3.172}, {"member": "Cu", "note": "Its own record lists a doubt.", "PBEsol": -3.192, "r²SCAN+rVV10": -3.217, "RPBE": -2.394}, {"member": "Mo", "note": "Its own record lists a doubt.", "PBEsol": -5.637, "r²SCAN+rVV10": -4.452, "RPBE": -4.269}, {"member": "Ru", "note": "Its own record lists a doubt.", "PBEsol": -5.739, "r²SCAN+rVV10": -4.662, "RPBE": -4.251}, {"member": "W", "note": "Its own record lists a doubt.", "PBEsol": -7.082, "r²SCAN+rVV10": -6.152, "RPBE": -5.687}], "agreement": {"margin": 0.02, "all methods": {"on_each_member's_sign": {"agree": 5, "disagree": 0}, "on_each_pair's_order": {"agree": 9, "disagree": 0, "too_close_to_tell": 1}}, "r²SCAN+rVV10 against PBEsol": {"on_each_member's_sign": {"agree": 5, "disagree": 0}, "on_each_pair's_order": {"agree": 10, "disagree": 0}, "mean_difference": 0.787, "mean_absolute_difference_as_percent_of_the_mean_size": 15.2, "mean_absolute_difference_in_changes_between_members_as_percent_of_their_mean_size": 30.2}, "RPBE against PBEsol": {"on_each_member's_sign": {"agree": 5, "disagree": 0}, "on_each_pair's_order": {"agree": 9, "disagree": 0, "too_close_to_tell": 1}, "mean_difference": 1.27, "mean_absolute_difference_as_percent_of_the_mean_size": 24.4, "mean_absolute_difference_in_changes_between_members_as_percent_of_their_mean_size": 16.1}}}]}